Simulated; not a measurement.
{"formula": "Y3Ir6P5", "space_group": "Pmmn", "property": "Mössbauer parameters", "of": {"nucleus": "193Ir"}, "method": {"name": "r²SCAN", "program": "dft", "known_error": "These runs use's own PAW data, which differ from the ground state's."}, "notes": ["Spin–orbit coupling is left out, which can move the gradients at and beside Ir. In our tests it moved some heavy elements' by next to nothing, and Bi's in Bi₂Se₃ by over half.", "Where the asymmetry is near 1, the signs and Vzz's axis say little.", "The line was fitted to shifts from −2.26 to +0.26 mm/s, so one outside that range may be further off."], "caution": "Some of these results are doubtful; see the notes after them.", "structure": {"origin_choice": 2, "cell": {"a": 3.839, "b": 12.06, "c": 9.88}, "sites": [["Y", "2a", 0.25, 0.25, 0.2306], ["Y", "4e", 0.25, 0.5985, 0.2592], ["Ir", "2b", 0.25, 0.75, 0.0196], ["Ir", "2b", 0.25, 0.75, 0.5229], ["Ir", "4e", 0.25, 0.0823, 0.475], ["Ir", "4e", 0.25, 0.5498, 0.8883], ["P", "2a", 0.25, 0.25, 0.6155], ["P", "4e", 0.25, 0.1304, 0.9691], ["P", "4e", 0.25, 0.579, 0.6592]], "relaxed_in": "r²SCAN", "starting_structure": "a calculated one from the Alexandria database"}, "values": {"sites": {"Ir1": {"isomer_shift_mm_per_s": 0.31, "quadrupole_splitting_mm_per_s": -0.93, "Vzz_1e21_V_per_m2": -5.97, "asymmetry": 0.28, "Vzz_axis": "along a"}, "Ir2": {"isomer_shift_mm_per_s": -0.55, "quadrupole_splitting_mm_per_s": 1.29, "Vzz_1e21_V_per_m2": 7.52, "asymmetry": 0.83, "Vzz_axis": "along b"}, "Ir3": {"isomer_shift_mm_per_s": -0.58, "quadrupole_splitting_mm_per_s": -1.15, "Vzz_1e21_V_per_m2": -6.87, "asymmetry": 0.73, "Vzz_axis": "at 56° to its shortest bond (to P)"}, "Ir4": {"isomer_shift_mm_per_s": -0.33, "quadrupole_splitting_mm_per_s": -0.82, "Vzz_1e21_V_per_m2": -5.11, "asymmetry": 0.49, "Vzz_axis": "at 90° to its shortest bond (to P)"}}, "mean_isomer_shift_mm_per_s": -0.34}, "ground_state": {"method": "r²SCAN", "program": "dft", "energy_above_hull_meV_per_atom": 86, "magnetic_order": "none"}, "notes_on_the_results": {"notes": ["The parameters are for atoms at rest. Velocities are for the γ ray of 73 keV. The splitting has the sign of eQVzz, for the ground level's tabulated quadrupole moment Q of +751 mb (Stone, IAEA, INDC(NDS)-0833, 2021). A site's number counts its element's sites in the structure's order.", "At Ir1, a coarser mesh of k-points changes the quadrupole splitting by 0.09 mm/s.", "By Löwdin's projections in the DFT code, Ir1's d orbitals hold 8.04 electrons, and dxy + dx²−y² − (dxz + dyz)/2 − dz² is +0.17, with z along the axis of Vzz; Ir2's d orbitals hold 8.06 electrons, and dxy + dx²−y² − (dxz + dyz)/2 − dz² is +0.02, with z along the axis of Vzz; Ir3's d orbitals hold 8.06 electrons, and dxy + dx²−y² − (dxz + dyz)/2 − dz² is −0.10, with z along the axis of Vzz. These counts move charge from anions to cations, so they compare only between sites with like neighbours, and to about 0.03 electron. A positive imbalance makes Vzz more positive, but uneven p orbitals, which aren't counted, often outweigh it.", "The isomer shift is against Ir metal, from the density at the nucleus by a straight line that is fitted to the measured shifts of 7 sites. So few sites make the known error itself unsure, and five of them are complex ions, which we calculated in salts of our own choice."]}, "run_times": {"this_property": ["r²SCAN single point with electric field gradients (28 atoms, 216 k-points): 2.5 min on 4 vCPUs (Intel Xeon).", "r²SCAN single point with electric field gradients on a coarser k-mesh as a check (28 atoms, 126 k-points): 1.7 min on 4 vCPUs (Intel Xeon).", "r²SCAN single point (28 atoms, 216 k-points): 20 s on 16 vCPUs (AMD EPYC).", "Together these used 22 vCPU-minutes."]}}